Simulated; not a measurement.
{"formula": "Na3Cd3ReO8", "space_group": "R-3m", "property": "effective masses", "method": {"name": "r²SCAN without spin–orbit coupling or phonons, as the bare bands' conductivity masses, averaged over each edge's carriers at 300 K", "program": "The DFT code and BoltzTraP2 26.3.1", "known_error": "In our tests against HSE06 with spin–orbit coupling, r²SCAN's mean masses were 8% off for the electrons of 12 semiconductors and 13% off for the holes of nine, which were mostly too light."}, "notes": ["A carrier's mass is the harmonic mean over directions.", "The distance to the next band is the least at one k-point, among the states within 0.1 eV of the edge.", "Spin–orbit coupling on its heavy atoms can change the masses markedly.", "Coordinates of k are in the reciprocal axes of the conventional cell.", "The remaining notes are on the crystal's structure and ground state.", "The gap of an oxide of Zn, Cd, In or tetravalent Sn in r²SCAN is often half the real one."], "caution": "Some of these results are doubtful; see the notes after them.", "structure": {"cell": {"a": 6.673, "c": 16.005}, "sites": [["Na", "9d", 0.5, 0, 0.5], ["Cd", "9e", 0.5, 0, 0], ["Re", "3a", 0, 0, 0], ["O", "6c", 0, 0, 0.267], ["O", "18h", 0.1333, 0.8667, 0.0682]], "relaxed_in": "r²SCAN", "starting_structure": "a calculated one from the Alexandria database"}, "values": {"electron_mass_mₑ": 1.8, "electron_masses_by_direction_mₑ": {"in the ab plane": 1.6, "along c": 2.6}, "electron_density_of_states_mass_mₑ": 4.2, "effective_density_of_conduction_states_at_300_K_per_cm3": 2.2e+20, "conduction_bottom_at": "zone-boundary point k = (0, 0, 1.5)", "distance_to_the_next_conduction_band_eV": 0.29, "hole_mass_mₑ": 1.2, "hole_masses_by_direction_mₑ": {"in the ab plane": 0.84, "along c": 17}, "hole_density_of_states_mass_mₑ": 4.0, "effective_density_of_valence_states_at_300_K_per_cm3": 2e+20, "valence_top_at": "zone-boundary point k = (0.5, 0, 0.5)", "distance_to_the_next_valence_band_eV": 0.1}, "ground_state": {"method": "r²SCAN", "program": "dft", "energy_above_hull_meV_per_atom": 63, "magnetic_order": "none"}, "notes_on_the_results": {"notes": ["HSE06 puts the conduction bottom at zone-boundary point k = (0, 0.5, 1), so the electrons' masses may differ from these."]}, "run_times": {"this_property": ["r²SCAN single point with band energies (15 atoms, 50 k-points, bands at 44 k-points): 14 s on 4 vCPUs (Intel Xeon).", "r²SCAN single point with band energies, 4 runs (15 atoms, 50 k-points): from 9 s (bands at 278 k-points) to 37 s (bands at 256 k-points) on 16 vCPUs, summing to 91 s.", "BoltzTraP2, band interpolation and Boltzmann transport (15 atoms, 6 bands, 538 irreducible k-points): 7 s on 4 vCPUs (AMD EPYC).", "Together these used 26 vCPU-minutes."]}}